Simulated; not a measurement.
{"formula": "KCdAs", "space_group": "P4/nmm", "property": "quasiparticle band gap", "method": {"name": "G₀W₀ from r²SCAN, without phonons or spin–orbit coupling, but for the values that name the coupling", "program": "dft", "known_error": "In our tests on 44 semiconductors without heavy atoms, none an oxide, G₀W₀ from r²SCAN missed the measured band gap by 0.15 eV on average, and was more often too wide."}, "notes": ["For the gap with spin–orbit coupling, each band edge is moved as the coupling moves it in r²SCAN.", "The DFT code gives the quasiparticle levels, and our own scripts extrapolate them in plane waves and k-points and interpolate them onto a denser mesh of k-points."], "caution": "Some of these results are doubtful; see the notes after them.", "structure": {"origin_choice": 2, "cell": {"a": 4.538, "c": 7.852}, "sites": [["K", "2c", 0.25, 0.25, 0.3506], ["Cd", "2a", 0.75, 0.25, 0], ["As", "2c", 0.25, 0.25, 0.7919]], "relaxed_in": "r²SCAN+rVV10", "starting_structure": "a calculated one from the Materials Project"}, "values": {"band_gap_eV": 1.02, "gap_type": "direct, or nearly so", "valence_top_at": "Γ", "conduction_bottom_at": "Γ", "least_direct_gap_eV": 1.02, "numerical_error_eV": 0.07, "quasiparticle_weight_at_valence_top": 0.74, "quasiparticle_weight_at_conduction_bottom": 0.76, "gap_between_the_same_states_in_r²SCAN_eV": 0.7, "gap_between_the_same_states_with_bare_exchange_eV": 5.2, "band_gap_with_spin_orbit_eV": 0.94, "least_direct_gap_with_spin_orbit_eV": 0.94}, "ground_state": {"method": "r²SCAN+rVV10", "program": "dft", "energy_above_hull_meV_per_atom": 0, "band_gap_eV": 0.65, "magnetic_order": "none"}, "notes_on_the_results": {"notes": ["G₀W₀ starts from r²SCAN without rVV10, whose gap on this structure is 0.70 eV.", "Other k-points, in another valley or along a flat band, lie so near an edge in energy that whether the gap is direct is too close to tell. Taken at face value, the valence band is about as high at Z as at Γ.", "In r²SCAN+rVV10 the valence-band top is at Z, where G₀W₀'s band is too near its own top to tell which is higher.", "On 64 k-points, with the screening and the empty bands cut off at 100 eV, G₀W₀'s gap is an unconverged 0.89 eV. Extrapolating the mesh, from 32 and 64 points, changes that by +0.06 eV. Extrapolating the basis, by runs with harder PAW files and cutoffs of up to 260 eV on a coarser mesh, and by a remainder that is fitted to higher cutoffs in small cells, changes it by +0.07 eV. The numerical error is about ±0.07 eV, mostly from the k-mesh."]}, "run_times": {"this_property": ["G₀W₀@r²SCAN quasiparticle energies with their ground state, 6 runs (6 atoms): from 8 s (4 k-points, 411 bands, 100 eV screening cutoff) to 34 s (4 k-points, 1,583 bands, 260 eV screening cutoff) on 4 vCPUs (AMD EPYC), summing to 1.9 min.", "r²SCAN+rVV10 single point with band energies (6 atoms, 128 k-points, bands at 8 k-points): 5 s on 4 vCPUs (AMD EPYC).", "r²SCAN single point, 2 runs (6 atoms): 6 s (75 k-points) and 6 s (216 k-points) on 4 vCPUs (AMD EPYC).", "r²SCAN single point with band energies, 4 runs (6 atoms, 128 k-points): from 4 s (bands at 6 k-points) to 7 s (bands at 4 k-points) on 4 vCPUs (AMD EPYC), summing to 23 s.", "r²SCAN+SOC single point with band energies (6 atoms, 100 k-points, with a search for the band edges over many further k-points): 18 s on 4 vCPUs (Intel Xeon 6975P-C).", "Together these used 11 vCPU-minutes."]}}